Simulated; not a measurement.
{"formula": "Tl3Ca2US6", "space_group": "C2/m", "property": "electric field gradients and quadrupole couplings", "method": {"name": "r²SCAN+rVV10", "program": "dft", "known_error": "In our tests on 74 crystals, none a known magnet or with a U, 83 quadrupole couplings lay typically 10% from the measured ones, but small ones can be far off, and in four salts with nearly degenerate d orbitals Fe's Mössbauer splittings were mostly 1.6 to 3 times too large."}, "notes": ["The gradients are for atoms at rest. Vzz is the tensor's principal value of largest size. A coupling is the size of eQVzz/h, for the isotope's tabulated quadrupole moment Q (Stone, IAEA, INDC(NDS)-0833, 2021). A site's number counts its element's sites in the structure's order.", "Spin–orbit coupling is left out, which can move the gradients at and beside Tl and U. In our tests it moved some heavy elements' by next to nothing, and Bi's in Bi₂Se₃ by over half.", "We haven't compared a gradient at Tl1 and Tl2 with measurement, so the known error doesn't cover it.", "The gradients are those of the magnetic state, whose order, uneven filling of the orbitals or slight distortion can give a site a gradient or an asymmetry that the structure's symmetry forbids. Where it makes a site's atoms differ, the largest is given. An NQR line leaves out the hyperfine field of that order, which would split it.", "The remaining notes are on the crystal's structure and ground state.", "A partly filled 5f shell has several states in r²SCAN, and a calculation can end in one that is up to 0.1 eV per atom above the lowest, with another gap and another ranking of the magnetic orders.", "The ground state's moments on uranium are the spins alone, without the orbital moments that spin–orbit coupling brings. The real moments on uranium, and their order, may be quite different, or they may vanish.", "r²SCAN puts the filled 5f levels of uranium too high and the empty ones too low, so the real gap may be much wider than r²SCAN's.", "With spin–orbit coupling a gap in r²SCAN+rVV10 is usually too narrow, so it needn't be nearer the real one than the gap without.", "r²SCAN+rVV10 can choose the wrong magnetic order, or give one to a crystal that really has none."], "structure": {"cell": {"a": 6.997, "b": 12.076, "c": 7.736, "beta": 107.25}, "sites": [["Tl", "2a", 0, 0, 0], ["Tl", "4g", 0, 0.3295, 0], ["Ca", "4h", 0, 0.166, 0.5], ["U", "2d", 0, 0.5, 0.5], ["S", "4i", 0.2585, 0, 0.7073], ["S", "8j", 0.2218, 0.3449, 0.6993]], "relaxed_in": "r²SCAN+rVV10", "starting_structure": "a calculated one from the Alexandria database"}, "values": {"sites": {"Tl1": {"Vzz_1e21_V_per_m2": -9.1, "asymmetry": 0.78}, "Tl2": {"Vzz_1e21_V_per_m2": -7.33, "asymmetry": 0.12}, "Ca": {"Vzz_1e21_V_per_m2": 0.93, "asymmetry": 0.41, "isotope": "43Ca", "quadrupole_coupling_size_MHz": 0.92, "highest_NQR_line_MHz": 0.194}, "U": {"Vzz_1e21_V_per_m2": null}, "S1": {"Vzz_1e21_V_per_m2": 1.7, "asymmetry": 0.31, "Vzz_axis": "at 51° to its shortest bond (to U)", "isotope": "33S", "quadrupole_coupling_size_MHz": 2.85, "highest_NQR_line_MHz": 1.45}, "S2": {"Vzz_1e21_V_per_m2": 1.43, "asymmetry": 0.51, "Vzz_axis": "at 51° to its shortest bond (to U)", "isotope": "33S", "quadrupole_coupling_size_MHz": 2.4, "highest_NQR_line_MHz": 1.25}}}, "ground_state": {"method": "r²SCAN+rVV10", "program": "dft", "energy_above_hull_meV_per_atom": 0, "magnetic_order": "antiferromagnetic"}, "notes_on_the_results": {"notes": ["In 10²¹ V/m², Vzz comes out as +4.54 (asymmetry 0.72) at U. That isn't given as a value, since the f shell may be partly filled, and this calculation can't be relied on for which of its orbitals are filled.", "By Löwdin's projections, S1's p orbital along the axis of Vzz holds 1.51 electrons, and the two across it 1.57 each on average; S2's p orbital along the axis of Vzz holds 1.51 electrons, and the two across it 1.56 each on average. These counts move charge from anions to cations, so they compare only between sites with like neighbours, and to about 0.03 electron. In our tests an imbalance of under 0.2 electron followed the gradient poorly."]}, "run_times": {"this_property": ["r²SCAN+rVV10 single point with electric field gradients (24 atoms, 81 k-points, spin-polarised): 2.3 min on 16 vCPUs (Intel Xeon).", "r²SCAN+rVV10 single point (24 atoms, 81 k-points, spin-polarised): 2.8 min on 16 vCPUs (Intel Xeon).", "Together these used 82 vCPU-minutes."]}}